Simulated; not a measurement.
{"material": "amorphous SiO₂/largely crystalline HfO₂ with an oxide layer of Tl, at 3.6×10¹⁴ cations/cm²", "family": "thinner and thicker dipole layers between amorphous silica and largely crystalline hafnia", "design": {"dopant": "Tl", "codopant": null, "share": 50, "cations": 4}, "added_cations_1e14_per_cm2": {"Tl": 3.63}, "method": "Learned potentials made this structure. NEP89 quenched the two films, and PET-MAD relaxed them, and then, with every mass set to 25 u, melted the middle of the stack at 5000 K, held it at 3200 K for 4.5 ps, cooled it to 1400 K in 9 ps and then to 100 K, and relaxed it. r²SCAN at 500 eV (PAW, Γ point, dipole correction) then relaxed it for up to 12 steps, towards 0.12 eV/Å. Atoms tagged 0 stayed where the potentials put them, and those tagged 2 moved as one body. The undoped stacks' and crystalline oxides' values were calculated beforehand in the DFT code, with the same PAW files. A threshold shift is the vacuum step of a blank, which is the same stack with a layer of HfO₂, less this stack's. The blank's layer has as many cations as this one. What HSE06 adds to the blank is taken from a blank with eight. No cell was tested for whether bonds still join the silica to the hafnia.", "check_against_measurements": "At this dose the method failed its check. With La, Al and Y, mean shifts from the blank were 0.165 V off, where predicting no shift gives 0.166, though the three came out in the measured order. From the stack with no layer, which wasn't the check's zero, they were 0.05 V off. The measured values were interpolated or scaled from other doses, and the other elements and quantities are unchecked at this one. No measured shift was compared for Tl.", "limits": "There is no silicon channel, gate metal or fixed charge, and the layer was put at the interface by hand. The potentials have no explicit long-range electrostatics. PET-MAD's energies favour large dipoles more than r²SCAN's do, so it probably exaggerates differences between layers. The slab's free faces can set its gap. The melt's height is fixed by an assumed volume for each oxide, which the added thickness mostly repeats.", "note": "This is one small glass. Its step scatters from glass to glass by 0.6 to 1.2 V, depending on the layer, so only the mean of many is a prediction. A state's shares are as the DFT code divides it among the atoms, and another division would give other shares.", "zero_of_the_shifts": "The blank only adds HfO₂ to HfO₂, which should shift nothing, yet its vacuum step lies 0.21 ± 0.05 V from that of the stack with no layer, for an unknown cause. So the zero of these shifts is unsure by about that much, and those from the blank were mostly more negative than the measured ones.", "threshold_shift_of_all_cells_V": {"mean": -0.675, "standard_error": 0.078, "cells": 127, "mean_from_the_stack_with_no_layer": -0.463}, "r2SCAN": {"vacuum_step_hafnia_less_silica_eV": -1.562, "slab_gap_eV": 3.421, "highest_filled_state_shares": {"Si": 0.03, "O": 0.64, "Hf": 0.0, "Tl": 0.33}, "lowest_empty_state_shares": {"Si": 0.01, "O": 0.33, "Hf": 0.1, "Tl": 0.55}, "threshold_shift_V": -0.262, "largest_force_left_eV_per_angstrom": 0.103, "dopants": {"Tl": {"effective_coordination_number": 2.32, "oxygen_bond_angstrom": 2.478, "share_of_its_oxygens_on_Si": 0.7, "share_of_its_oxygens_on_Hf": 0.5}}, "Si_O_Si_bridges": 43, "oxygens_on_one_Si": 10, "O_O_bonds": 0}, "structure_from_the_learned_potentials": {"cell_angstrom": [10.5, 10.5, 28.0], "elements": "Si O Si O O O O O O Si O O Si O O O Si O O O Si O O O Si O O O O O Si O Si Si Si Si Si Si O O O O O Si Si O O O Si O O Si O Si Si O O Si O Si O O O O Si O O O O O Si O O Hf O O O O O O O O Hf Hf O Hf O O Hf O O O O O O O O O Hf Hf Hf Hf Hf Hf Hf O Hf O O O O O Hf Hf Hf Hf O O O Hf O O O Hf O O O Hf O O O O O Hf Hf O O O O Hf O Hf O O Tl Tl O Tl Tl O", "tags": "001010011000010001111111000001010000111000110110110101100110010001101110211221221112112121212112221212111221111211212211222211222212122112121221111111", "positions_angstrom": [[4.132, 8.754, 5.993], [2.688, 8.373, 5.292], [9.584, 9.838, 12.032], [7.721, 10.191, 6.354], [8.45, 8.696, 12.377], [3.812, 10.216, 6.601], [1.936, 1.716, 6.112], [4.193, 2.727, 10.318], [4.14, 8.861, 12.437], [5.612, 3.394, 6.705], [0.353, 2.418, 8.202], [10.269, 0.332, 6.708], [8.254, 7.881, 8.529], [9.197, 2.898, 10.39], [8.756, 3.938, 7.964], [3.432, 5.638, 8.412], [9.342, 2.672, 8.795], [1.588, 2.19, 10.558], [1.958, 7.206, 12.375], [6.717, 2.105, 10.504], [3.572, 7.343, 12.606], [6.072, 4.671, 10.474], [3.267, 0.146, 16.566], [1.195, 6.52, 9.972], [0.407, 1.832, 6.663], [3.043, 1.366, 8.381], [9.001, 9.326, 8.512], [4.945, 4.82, 6.282], [0.233, 7.231, 5.613], [0.256, 8.962, 11.25], [9.237, 6.753, 6.051], [3.371, 7.869, 9.929], [8.638, 3.799, 6.337], [2.546, 6.866, 9.036], [3.883, 5.871, 6.856], [1.753, 7.31, 6.139], [0.748, 7.368, 11.297], [4.652, 6.737, 15.495], [3.333, 0.329, 10.961], [9.83, 2.774, 5.836], [2.514, 5.866, 5.961], [5.71, 3.415, 8.309], [1.827, 1.753, 14.674], [0.989, 0.369, 14.268], [7.04, 8.724, 6.135], [5.649, 4.284, 12.994], [8.031, 2.499, 12.795], [8.46, 1.379, 8.317], [5.666, 3.21, 9.902], [8.762, 0.464, 11.196], [4.424, 7.41, 6.881], [8.359, 7.246, 11.627], [5.634, 8.903, 5.331], [5.847, 5.43, 11.878], [8.146, 1.968, 11.273], [9.16, 6.843, 7.674], [8.917, 5.226, 5.624], [2.969, 1.675, 10.021], [8.002, 7.421, 10.038], [3.354, 1.25, 6.813], [6.888, 8.104, 7.657], [9.859, 6.604, 11.787], [7.098, 3.296, 6.04], [4.581, 2.198, 6.301], [8.854, 0.055, 7.467], [2.087, 10.015, 13.408], [4.278, 0.878, 13.416], [1.863, 7.658, 7.758], [7.181, 6.323, 12.224], [4.525, 6.33, 11.777], [3.442, 10.328, 12.514], [8.114, 7.74, 5.389], [9.122, 1.522, 22.654], [6.862, 3.351, 14.162], [3.768, 6.885, 14.145], [6.313, 1.52, 22.704], [9.123, 5.025, 22.652], [0.056, 5.2, 18.488], [1.383, 3.271, 20.893], [3.878, 8.521, 22.655], [2.717, 8.515, 19.048], [8.059, 5.009, 18.993], [9.184, 10.173, 18.583], [10.417, 10.269, 22.281], [5.742, 7.952, 15.626], [3.934, 3.209, 18.512], [3.873, 1.527, 22.65], [3.496, 6.913, 16.657], [7.75, 1.522, 21.182], [5.101, 1.28, 18.47], [3.914, 6.77, 20.696], [10.167, 0.172, 13.319], [9.129, 8.523, 22.655], [5.424, 5.316, 15.671], [5.758, 3.619, 17.886], [3.87, 5.025, 22.656], [6.312, 5.02, 22.706], [3.908, 3.278, 20.696], [6.995, 5.049, 17.016], [5.167, 6.772, 22.281], [3.902, 1.502, 15.272], [2.502, 5.023, 21.18], [9.578, 3.419, 18.513], [6.769, 8.314, 17.292], [4.005, 6.908, 18.573], [6.633, 3.272, 20.892], [10.42, 6.772, 22.277], [0.328, 3.202, 16.857], [5.903, 2.058, 15.488], [7.965, 1.504, 19.114], [10.427, 1.257, 18.404], [9.159, 3.27, 20.698], [9.404, 6.773, 18.63], [1.357, 1.588, 16.984], [7.75, 5.022, 21.181], [3.752, 10.241, 18.548], [9.162, 10.27, 20.697], [1.063, 5.022, 22.703], [7.922, 8.475, 19.102], [6.786, 1.729, 17.514], [1.063, 1.521, 22.708], [6.319, 8.523, 22.707], [6.636, 10.271, 20.889], [5.162, 3.272, 22.279], [5.892, 6.499, 18.059], [10.321, 8.565, 18.191], [6.638, 6.773, 20.895], [5.17, 10.27, 22.28], [1.386, 10.272, 20.893], [3.913, 10.268, 20.698], [7.902, 4.638, 15.097], [9.163, 6.773, 20.695], [2.565, 1.544, 18.93], [2.505, 8.523, 21.181], [2.499, 1.522, 21.182], [5.153, 8.879, 18.32], [3.173, 5.041, 18.96], [1.389, 6.774, 20.887], [8.232, 6.807, 16.962], [10.413, 3.27, 22.281], [0.544, 0.02, 15.804], [7.754, 8.522, 21.182], [1.07, 8.52, 22.704], [7.635, 10.278, 17.146], [10.45, 4.877, 15.105], [1.198, 7.974, 16.056], [3.163, 2.818, 16.674], [0.996, 3.842, 11.896], [5.181, 9.238, 9.764], [8.147, 3.196, 17.118]]}, "structure_after_r2SCAN": {"cell_angstrom": [10.5, 10.5, 28.0], "elements": "Si O Si O O O O O O Si O O Si O O O Si O O O Si O O O Si O O O O O Si O Si Si Si Si Si Si O O O O O Si Si O O O Si O O Si O Si Si O O Si O Si O O O O Si O O O O O Si O O Hf O O O O O O O O Hf Hf O Hf O O Hf O O O O O O O O O Hf Hf Hf Hf Hf Hf Hf O Hf O O O O O Hf Hf Hf Hf O O O Hf O O O Hf O O O Hf O O O O O Hf Hf O O O O Hf O Hf O O Tl Tl O Tl Tl O", "tags": "001010011000010001111111000001010000111000110110110101100110010001101110211221221112112121212112221212111221111211212211222211222212122112121221111111", "positions_angstrom": [[4.132, 8.754, 5.993], [2.688, 8.373, 5.292], [9.596, 9.793, 11.966], [7.721, 10.191, 6.354], [8.48, 8.655, 12.369], [3.812, 10.216, 6.601], [1.936, 1.716, 6.112], [4.21, 2.713, 10.329], [4.185, 8.795, 12.373], [5.612, 3.394, 6.705], [0.353, 2.418, 8.202], [10.269, 0.332, 6.708], [8.254, 7.881, 8.529], [9.189, 2.874, 10.39], [8.756, 3.938, 7.964], [3.432, 5.638, 8.412], [9.342, 2.672, 8.795], [1.616, 2.171, 10.577], [1.989, 7.152, 12.324], [6.713, 2.018, 10.451], [3.622, 7.267, 12.468], [6.186, 4.606, 10.432], [3.325, 0.021, 16.418], [1.202, 6.474, 9.944], [0.407, 1.832, 6.663], [3.043, 1.366, 8.381], [9.001, 9.326, 8.512], [4.945, 4.82, 6.282], [0.233, 7.231, 5.613], [0.264, 8.909, 11.194], [9.237, 6.753, 6.051], [3.34, 7.882, 9.941], [8.638, 3.799, 6.337], [2.546, 6.866, 9.036], [3.883, 5.871, 6.856], [1.753, 7.31, 6.139], [0.76, 7.323, 11.264], [4.732, 6.54, 15.33], [3.339, 0.278, 10.893], [9.83, 2.774, 5.836], [2.514, 5.866, 5.961], [5.71, 3.415, 8.309], [1.866, 1.677, 14.563], [1.027, 0.302, 14.167], [7.04, 8.724, 6.135], [5.626, 4.248, 12.907], [7.993, 2.423, 12.748], [8.46, 1.379, 8.317], [5.69, 3.164, 9.888], [8.767, 0.408, 11.13], [4.424, 7.41, 6.881], [8.38, 7.208, 11.616], [5.634, 8.903, 5.331], [5.889, 5.39, 11.803], [8.139, 1.906, 11.228], [9.16, 6.843, 7.674], [8.917, 5.226, 5.624], [2.988, 1.661, 10.013], [8.009, 7.409, 10.036], [3.354, 1.25, 6.813], [6.888, 8.104, 7.657], [9.878, 6.558, 11.77], [7.098, 3.296, 6.04], [4.581, 2.198, 6.301], [8.854, 0.055, 7.467], [2.122, 9.94, 13.318], [4.329, 0.808, 13.306], [1.863, 7.658, 7.758], [7.206, 6.28, 12.213], [4.582, 6.297, 11.592], [3.476, 10.255, 12.431], [8.114, 7.74, 5.389], [9.198, 1.37, 22.501], [6.827, 3.304, 14.085], [3.862, 6.711, 13.976], [6.389, 1.368, 22.551], [9.199, 4.872, 22.498], [0.111, 5.056, 18.353], [1.459, 3.119, 20.739], [3.954, 8.368, 22.502], [2.796, 8.368, 18.894], [8.124, 4.863, 18.85], [9.249, 10.027, 18.428], [10.493, 10.117, 22.128], [5.835, 7.74, 15.465], [4.014, 3.067, 18.377], [3.949, 1.375, 22.497], [3.579, 6.723, 16.495], [7.827, 1.369, 21.028], [5.174, 1.131, 18.332], [3.99, 6.618, 20.542], [10.204, 0.143, 13.225], [9.205, 8.37, 22.501], [5.489, 5.111, 15.536], [5.838, 3.476, 17.781], [3.946, 4.872, 22.502], [6.388, 4.868, 22.552], [3.984, 3.126, 20.542], [7.073, 4.908, 16.906], [5.243, 6.619, 22.128], [3.943, 1.409, 15.161], [2.578, 4.87, 21.026], [9.628, 3.262, 18.374], [6.849, 8.173, 17.116], [4.077, 6.766, 18.414], [6.709, 3.119, 20.738], [10.496, 6.619, 22.123], [0.385, 3.073, 16.73], [5.938, 1.941, 15.386], [8.031, 1.354, 18.964], [10.49, 1.122, 18.284], [9.235, 3.118, 20.544], [9.483, 6.641, 18.48], [1.415, 1.471, 16.873], [7.826, 4.869, 21.027], [3.826, 10.097, 18.398], [9.238, 10.118, 20.544], [1.14, 4.87, 22.549], [7.988, 8.332, 18.945], [6.848, 1.581, 17.364], [1.139, 1.368, 22.555], [6.396, 8.37, 22.553], [6.713, 10.118, 20.736], [5.239, 3.119, 22.126], [5.965, 6.368, 17.919], [10.392, 8.426, 18.046], [6.714, 6.62, 20.741], [5.246, 10.117, 22.126], [1.462, 10.12, 20.739], [3.989, 10.116, 20.545], [7.974, 4.513, 14.989], [9.239, 6.62, 20.541], [2.634, 1.396, 18.788], [2.582, 8.37, 21.028], [2.575, 1.37, 21.028], [5.213, 8.742, 18.109], [3.252, 4.896, 18.821], [1.465, 6.621, 20.734], [8.306, 6.659, 16.82], [10.489, 3.118, 22.128], [0.585, -0.076, 15.693], [7.831, 8.369, 21.029], [1.146, 8.368, 22.551], [7.707, 10.131, 16.988], [10.481, 4.821, 15.052], [1.313, 7.87, 15.833], [3.219, 2.714, 16.556], [1.047, 3.807, 11.926], [5.175, 9.234, 9.684], [8.212, 3.039, 16.978]]}, "run_times": ["melt and quench of 2 cells with the learned potential PET-MAD, 64 runs (150 atoms): 1,851 to 4,333 s each on 4 vCPUs (AMD EPYC, Intel Xeon).", "r²SCAN relaxation, 127 runs (150 atoms): 107 to 1,980 s each on 16 vCPUs (AMD EPYC, Intel Xeon).", "HSE06 single point, 4 runs (150 atoms): 478 to 861 s each on 16 vCPUs (AMD EPYC, Intel Xeon)."]}